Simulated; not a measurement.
{"formula": "Na14Ba14CaN6", "space_group": "Fm-3m", "property": "electric field gradients and quadrupole couplings", "method": {"name": "r²SCAN", "program": "dft", "known_error": "In our tests on 74 crystals, 83 quadrupole couplings of various elements lay typically 10% from the measured ones, and within 25% four times in five, though small ones can be far off."}, "notes": ["The gradients are for atoms at rest. Vzz is the tensor's principal value of largest size. A coupling is the size of eQVzz/h, for the isotope's tabulated quadrupole moment Q (Stone, IAEA, INDC(NDS)-0833, 2021). A site's number counts its element's sites in the structure's order."], "values": {"sites": {"Na1": {"Vzz_1e21_V_per_m2": 0.87, "asymmetry": 0.36, "Vzz_axis": "along ⟨110⟩", "isotope": "23Na", "quadrupole_coupling_size_MHz": 2.2, "highest_NQR_line_MHz": 1.12}, "Na2": {"Vzz_1e21_V_per_m2": 0.01}, "Ba1": {"Vzz_1e21_V_per_m2": -13.2, "asymmetry": 0.0, "isotope": "137Ba", "quadrupole_coupling_size_MHz": 75.0, "highest_NQR_line_MHz": 37.5}, "Ba2": {"Vzz_1e21_V_per_m2": -5.25, "asymmetry": 0.0, "isotope": "137Ba", "quadrupole_coupling_size_MHz": 29.9, "highest_NQR_line_MHz": 15.0}, "Ca": {"Vzz_1e21_V_per_m2": 0.0}, "N": {"Vzz_1e21_V_per_m2": -1.93, "asymmetry": 0.0, "isotope": "14N", "quadrupole_coupling_size_MHz": 0.953, "highest_NQR_line_MHz": 0.715}}}, "structure": {"cell": {"a": 17.972}, "sites": [["Na", "24d", 0, 0.25, 0.25], ["Na", "32f", 0.3276, 0.3276, 0.3276], ["Ba", "24e", 0.2808, 0, 0], ["Ba", "32f", 0.1053, 0.1053, 0.1053], ["Ca", "4a", 0, 0, 0], ["N", "24e", 0.1429, 0, 0]], "relaxed_in": "r²SCAN", "starting_structure": "a calculated one from the Materials Project"}, "ground_state": {"method": "r²SCAN", "program": "dft", "energy_above_hull_meV_per_atom": 0, "magnetic_order": "none"}, "notes_on_the_results": {"notes": ["At Na2 the asymmetry comes out as 0.00, with Vzz along ⟨111⟩, and 23Na's coupling and highest NQR line as 0.025 and 0.013 MHz. Only Vzz is given as a value, and it shows only that the gradient is near zero, since in a metal so small a one may be mostly the k-mesh's noise."]}, "run_times": {"this_property": ["r²SCAN single point with electric field gradients (35 atoms, 4×4×4 k-mesh): 19 s on 16 vCPUs (AMD EPYC)."]}}